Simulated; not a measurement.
{"formula": "Zr2CoNi6", "space_group": "C2/m", "property": "orbital make-up of the electronic states", "method": {"name": "r²SCAN, with Löwdin's projections of the states", "program": "our DFT code", "known_error": "In our tests on 61 crystals, our DFT code and VASP agreed within 0.05 eV on a centre and 1 point on a share nine times in ten, but another choice of orbitals often changes a share by 10 to 60% of itself, and typically moves a centre by 0.1 eV, or by 0.3 for an early metal's d and 0.7 for a metal's p."}, "notes": ["Our DFT code projects the states on free atoms' orbitals, made orthogonal by Löwdin's method, and our own script averages over energy, so counts and shares are approximate.", "A shell's centre is the mean energy of the middle 80% of its filled states, over all its element's atoms, and its marks are the means around their 10% and 90% points. Its count includes its share of the bonds, so a formally empty shell has one too.", "Energies are from the Fermi level, and states are counted down to −12 eV, or −17 for Zr 4d. A shell may have gaps between its marks, so its centre is a mean and needn't be a level. Weight in a distant band can pull a mark far out, and the centre too.", "Densities of states are of both spins, and are converged to about 5%, except beside narrow peaks and in dips. Those at the Fermi level are averaged over about 0.1 eV, so beside a steep edge they take in its tail.", "The rest of the states lies in shells that aren't named, such as most elements' outer s, or in no orbital, as between the atoms. Most metals' empty p shells aren't projected on, so their neighbours' counts and shares take in part of that weight.", "The remaining notes are on the crystal's structure and ground state.", "r²SCAN puts the magnetic metals Cr, Fe and Co too low in energy beside many of their compounds, so one that has been made can seem unstable, most of all where that element is among its competing phases.", "r²SCAN can give a metal moments that are too large, or that the real one lacks, and can choose the wrong order."], "caution": "The crystal's structure or ground state is in some doubt; see the notes after the results.", "structure": {"cell": {"a": 4.673, "b": 8.105, "c": 6.265, "beta": 105.39}, "sites": [["Zr", "4i", 0.3964, 0, 0.7274], ["Co", "2a", 0, 0, 0], ["Ni", "4e", 0.25, 0.25, 0], ["Ni", "8j", 0.1204, 0.1668, 0.3438]], "relaxed_in": "r²SCAN", "starting_structure": "a calculated one, made by putting other elements into a structure from the Materials Project or the Crystallography Open Database and relaxing it with the learned potential PET-OMat"}, "values": {"filled_shells": {"Zr 4d": {"electrons_per_atom": 3.2, "centre_eV": -2.7, "lower_mark_eV": -4.9, "upper_mark_eV": -0.6}, "Co 3d": {"electrons_per_atom": 7.8, "centre_eV": -2.45, "lower_mark_eV": -4.4, "upper_mark_eV": -0.5}, "Ni 3d": {"electrons_per_atom": 8.8, "centre_eV": -2.05, "lower_mark_eV": -3.7, "upper_mark_eV": -0.7}}, "states_at_the_fermi_level_per_eV_per_atom": 0.82, "mean_states_per_eV_per_atom_in_ranges_from_the_fermi_level": {"−1.5 to 0 eV": 1.79, "−0.3 to 0 eV": 0.88, "0 to 0.3 eV": 0.79, "0 to 1.5 eV": 0.66}, "shares_at_the_fermi_level_percent": {"Ni 3d": 54, "Zr 4d": 19, "Co 3d": 15, "the rest": 13}, "states_at_the_fermi_level_per_eV_per_atom_of_its_element": {"Zr 4d": 0.7, "Co 3d": 1.07, "Ni 3d": 0.66}}, "ground_state": {"method": "r²SCAN", "program": "our DFT code", "energy_above_hull_meV_per_atom": 35, "magnetic_order": "ferromagnetic", "kind_of_order_is_decided_in_this_method": false}, "notes_on_the_results": {"notes": ["Within 1.5 eV of the Fermi level the density of states, per eV and atom and averaged over about 0.1 eV, is highest (2.57) at −1.10 eV. Within 1.5 eV of the Fermi level it is lowest (0.55) at +1.10 eV.", "The remaining notes are on the crystal's structure and ground state.", "The magnetic order is undecided, since the lowest states are too close to rank with confidence."]}, "run_times": {"this_property": ["Our DFT code, r²SCAN single point with density of states (9 atoms, 486 k-points, 3,179-point k-mesh for the density of states, spin-polarised): 1.8 min on 16 vCPUs (AMD EPYC)."]}}